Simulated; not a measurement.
{"formula": "MgCo5(P2O7)4", "space_group": "P-1", "property": "relaxed structure and formation energy", "method": {"name": "r²SCAN+U (U = 2.3 eV on Co)", "program": "dft", "known_error": "On oxides and halides with a U in our tests, it missed measured formation enthalpies by 0.03 eV per atom and volumes by 1% on average. Its competing phases and elements may have used any of our builds. Put on one zero, their energies agreed within 0.13 meV per atom in nine of ten, but about one magnetic run in fifty ended in another state."}, "notes": ["The hull is built from a list of measured and predicted phases of these elements, in the same method. Most of those were relaxed by a learned potential and then loosely by DFT, which in a few left the potential's cell as it was.", "The energies of the metals with a U, and of O₂, F₂ and Cl₂, each have a shift that is fitted to measured formation enthalpies.", "A label such as Co1 counts that element's sites, in the structure's order.", "The formation energy is relative to hcp Mg, Co's fitted energy, black P (measured enthalpies usually start from red P or else from white P, which lies higher) and O₂'s fitted energy.", "Its gap is called direct or indirect in the zone of the magnetic cell, which is twice as large as the crystal's primitive cell and folds its bands.", "In our tests on oxides, the gap in r²SCAN with a U missed measured ones by 0.5 eV on average, and was about as often too wide as too narrow.", "r²SCAN+U can choose the wrong magnetic order, or give one to a crystal that really has none."], "caution": "Some of these results are doubtful; see the notes after them.", "structure": {"cell": {"a": 7.196, "b": 7.896, "c": 9.986, "alpha": 71.89, "beta": 89.13, "gamma": 86.81}, "sites": [["Mg", "1a", 0, 0, 0], ["Co", "1b", 0, 0, 0.5], ["Co", "2i", 0.2356, 0.3487, 0.4385], ["Co", "2i", 0.2701, 0.3735, 0.8983], ["P", "2i", 0.007, 0.2702, 0.1912], ["P", "2i", 0.2321, 0.049, 0.7538], ["P", "2i", 0.3087, 0.6876, 0.1966], ["P", "2i", 0.3378, 0.7046, 0.4839], ["O", "2i", 0.0652, 0.9113, 0.8251], ["O", "2i", 0.0936, 0.2072, 0.3409], ["O", "2i", 0.1595, 0.6044, 0.8159], ["O", "2i", 0.1479, 0.1473, 0.6039], ["O", "2i", 0.1491, 0.3234, 0.077], ["O", "2i", 0.198, 0.1658, 0.8512], ["O", "2i", 0.2136, 0.8638, 0.4874], ["O", "2i", 0.1796, 0.5374, 0.2676], ["O", "2i", 0.2049, 0.85, 0.107], ["O", "2i", 0.2429, 0.528, 0.5382], ["O", "2i", 0.4043, 0.7312, 0.3276], ["O", "2i", 0.411, 0.9521, 0.7565], ["O", "2i", 0.4838, 0.2939, 0.4345], ["O", "2i", 0.471, 0.6227, 0.1238]], "relaxed_in": "r²SCAN+U (U = 2.3 eV on Co)", "before_relaxation": {"source": "a calculated one from the Materials Project", "space_group": "P-1", "cell": {"a": 7.477, "b": 7.89, "c": 10.217, "alpha": 71.18, "beta": 89, "gamma": 86.39}, "sites": [["Mg", "1a", 0, 0, 0], ["Co", "1b", 0, 0, 0.5], ["Co", "2i", 0.2494, 0.3427, 0.4397], ["Co", "2i", 0.2598, 0.371, 0.897], ["P", "2i", 0.0244, 0.2688, 0.1928], ["P", "2i", 0.2169, 0.0483, 0.7542], ["P", "2i", 0.3186, 0.6926, 0.1953], ["P", "2i", 0.3379, 0.7119, 0.4805], ["O", "2i", 0.0502, 0.9132, 0.8226], ["O", "2i", 0.1054, 0.2029, 0.3418], ["O", "2i", 0.1335, 0.5973, 0.8188], ["O", "2i", 0.1435, 0.1497, 0.6034], ["O", "2i", 0.1655, 0.3161, 0.0815], ["O", "2i", 0.1804, 0.1668, 0.8493], ["O", "2i", 0.2024, 0.8537, 0.5003], ["O", "2i", 0.208, 0.5291, 0.2685], ["O", "2i", 0.2082, 0.8402, 0.0945], ["O", "2i", 0.268, 0.523, 0.5352], ["O", "2i", 0.3821, 0.7629, 0.3203], ["O", "2i", 0.3907, 0.9472, 0.7636], ["O", "2i", 0.4871, 0.2682, 0.4492], ["O", "2i", 0.4922, 0.6339, 0.1371]]}}, "values": {"formation_energy_eV_per_atom": -2.074, "energy_above_hull_meV_per_atom": 100, "band_gap_eV": 0.23, "gap_is_direct": false, "least_direct_gap_eV": 0.24, "density_g_per_cm3": 3.13, "volume_Å3_per_atom": 12.82, "magnetic_order": "antiferromagnetic", "kind_of_order_is_decided_in_this_method": false, "net_moment_μB_per_formula_unit": 0.0, "dimensions_of_bonding": 3, "is_polar": false, "nearest_neighbours_Å": {"P–O": 1.46, "Co–O": 1.82, "Mg–O": 1.95}, "neighbours": {"Mg": "6 O (2 at 1.95, 2 at 2.11 and 2 at 2.21 Å)", "Co1": "6 O (2 at 1.85, 2 at 2.03 and 2 at 2.12 Å) [CoO₆ octahedron, uneven bonds, angles 76 to 104°]", "Co2": "5 O at 1.82 to 2.03 Å [CoO₅ square pyramid]", "Co3": "4 O at 1.87 to 1.94 Å [CoO₄, with angles of 97 to 123°]", "P1, P2, P3 and P4": "4 O at 1.46 to 1.66 Å", "O1": "2 P at 1.61 and 1.66 Å (136° apart) and 1 Mg at 2.11 Å", "O2 and O4": "1 P at 1.55 to 1.57 Å and 2 Co at 2.02 to 2.12 Å", "O3, O5, O7, O8, O10, O13 and O14": "1 P at 1.50 to 1.53 Å and 1 Co at 1.82 to 1.97 Å (P–O–Co 125 to 162°)", "O6": "1 P at 1.54 Å, 1 Co at 1.94 Å (P–O–Co 146°) and 1 Mg at 2.21 Å", "O9": "1 P at 1.48 Å and 1 Mg at 1.95 Å", "O11": "2 P at 1.58 and 1.62 Å (132° apart)", "O12": "1 P at 1.46 Å"}, "shortest_distances_of_other_pairs_Å": {"Co–Co": 3.2, "Mg–Co": 3.5}, "lowest_mixture_of_other_formulas": [{"formula": "Co2P2O7", "space_group": "P2_1/c", "share_of_atoms": 0.524, "formation_energy_eV_per_atom": -2.133, "structure_is_from": "the Materials Project"}, {"formula": "MgCoP4O12", "space_group": "C2/c", "share_of_atoms": 0.429, "formation_energy_eV_per_atom": -2.465, "structure_is_from": "the Materials Project"}, {"formula": "O2", "share_of_atoms": 0.048}], "energy_above_that_mixture_meV_per_atom": 100}, "notes_on_the_results": {"notes": ["DFT reaches this structure both by itself and after a learned potential has taken the relaxation's first steps. No distortion of lower symmetry was looked for, except any that an order of spins or orbitals brings, so the crystal may be unstable against one.", "Through its 6 O, Mg shares edges with 2 P, and corners with 2 Co and 4 P. Through its 6 O, Co1 shares edges with 2 Co, and corners with 6 P. Through its 5 O, Co2 shares an edge with 1 Co, and corners with 5 P. Through its 4 O, Co3 shares corners with 1 Mg and 4 P. Through its 4 O, each P shares an edge with 0 to 1 Mg, and corners with 0 to 1 Mg, 2 to 4 Co and 1 P (P–O–P 132 to 136°).", "No other structure of this formula was found to lie lower.", "Occupations of the d shells' natural orbitals, out of 1 for each spin, with U = 2.3 eV on Co: Co1, majority 1.00 × 3, 0.99 × 2 and minority 0.99, 0.32, 0.20, 0.18, 0.17; Co2, majority 1.00 × 3, 0.99 × 2 and minority 1.00, 0.32, 0.26, 0.17, 0.13; Co3, majority 1.00 × 2, 0.99 × 3 and minority 0.99, 0.68, 0.16, 0.11, 0.08.", "The electrons with a U may settle in several states, and this is the lowest that a search found in this cell."]}, "run_times": {"relaxation_and_ground_state": ["The learned potential PET-OMat, first guess at the structure, which DFT may not use (42 atoms): 16 s on 4 vCPUs (AMD EPYC).", "r²SCAN+U single point, 58 runs: from 18 s (84 atoms, 6 k-points, spin-polarised, light settings) to 7.3 min (84 atoms, 48 k-points, spin-polarised) on 16 vCPUs (Intel Xeon), summing to 97 min.", "r²SCAN+U search for the lowest filling of the orbitals, 3 runs (spin-polarised, light settings): from 63 s (84 atoms, 4 k-points) to 16 min (42 atoms, 8 k-points) on 16 vCPUs (Intel Xeon), summing to 22 min.", "r²SCAN+U relaxation, 2 runs (42 atoms, spin-polarised): 78 s (18 k-points, 9 steps) and 5.6 min (90 k-points, 10 steps) on 16 vCPUs (Intel Xeon).", "r²SCAN+U single point with band energies, 2 runs (84 atoms, 48 k-points, spin-polarised): 4.5 min (bands at 109 k-points) and 4.8 min (bands at 67 k-points) on 16 vCPUs (Intel Xeon).", "Together these used 36 vCPU-hours."]}}